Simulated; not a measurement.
{"formula": "FrLa2AgS4", "space_group": "Cmcm", "property": "electric field gradients and quadrupole couplings", "method": {"name": "r²SCAN+rVV10", "program": "dft", "known_error": "In our tests on 74 crystals, 83 quadrupole couplings of various elements lay typically 10% from the measured ones, and within 25% four times in five, though small ones can be far off."}, "notes": ["The gradients are for atoms at rest. Vzz is the tensor's principal value of largest size. A coupling is the size of eQVzz/h, for the isotope's tabulated quadrupole moment Q (Stone, IAEA, INDC(NDS)-0833, 2021). A site's number counts its element's sites in the structure's order.", "We haven't compared a gradient at Fr with measurement, so the known error doesn't cover it.", "The values leave out spin–orbit coupling.", "The remaining notes are on the crystal's structure and ground state.", "Nearly all the compounds of Fr from which the hull is built are copies of like elements' compounds, so a missing competing phase is likelier than usual.", "r²SCAN+rVV10 puts Cu's and Ag's filled d levels too high, so such a compound's gap is typically 0.6 to 1.1 eV too narrow, and can close."], "values": {"sites": {"Fr": {"Vzz_1e21_V_per_m2": -7.69, "asymmetry": 0.73}, "Ag": {"Vzz_1e21_V_per_m2": -4.32, "asymmetry": 0.18}, "La": {"Vzz_1e21_V_per_m2": 3.84, "asymmetry": 0.12, "Vzz_axis": "at 53° to its shortest bond (to S)", "isotope": "139La", "quadrupole_coupling_size_MHz": 19.1, "highest_NQR_line_MHz": 4.09}, "S1": {"Vzz_1e21_V_per_m2": 1.33, "asymmetry": 0.02, "isotope": "33S", "quadrupole_coupling_size_MHz": 2.24, "highest_NQR_line_MHz": 1.12}, "S2": {"Vzz_1e21_V_per_m2": 5.41, "asymmetry": 0.7, "isotope": "33S", "quadrupole_coupling_size_MHz": 9.07, "highest_NQR_line_MHz": 4.89}, "S3": {"Vzz_1e21_V_per_m2": 3.91, "asymmetry": 0.27, "isotope": "33S", "quadrupole_coupling_size_MHz": 6.56, "highest_NQR_line_MHz": 3.32}}}, "structure": {"cell": {"a": 4.282, "b": 14.565, "c": 14.63}, "sites": [["Fr", "4c", 0, 0.1101, 0.25], ["Ag", "4c", 0, 0.8333, 0.25], ["La", "8f", 0, 0.3674, 0.0617], ["S", "4a", 0, 0, 0], ["S", "4c", 0, 0.4258, 0.25], ["S", "8f", 0, 0.2573, 0.6016]], "relaxed_in": "r²SCAN+rVV10", "starting_structure": "a guess, made by putting other elements into another crystal's structure, with its cell estimated from like compounds, by learned potentials and a fit to DFT's volumes"}, "ground_state": {"method": "r²SCAN+rVV10", "program": "dft", "energy_above_hull_meV_per_atom": 0, "magnetic_order": "none"}, "notes_on_the_results": {"notes": ["Among the atoms of La, Vzz lies along 2 different directions."]}, "run_times": {"this_property": ["r²SCAN+rVV10 single point with electric field gradients (16 atoms, 80 k-points): 93 s on 4 vCPUs (Intel Xeon)."]}}